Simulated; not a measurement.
{"formula": "Li2ZrSe3", "space_group": "C2/m", "property": "band gap under pressure", "method": {"name": "r²SCAN, from cells of slightly less and more volume with the shape and atoms relaxed, at 0 K", "program": "dft", "known_error": "In our tests of r²SCAN on nine mostly stiff crystals without moments, the gap's dE/d ln V was on average 1.0 eV from the measured one and its dE/dP 7 meV per GPa, though a soft crystal's error per GPa can be many times that."}, "notes": ["The remaining notes are on the crystal's structure and ground state.", "The gap in r²SCAN is typically 20 to 30% too narrow, by our tests."], "values": {"gap_slope_with_pressure_meV_per_GPa": -61.6, "gap_slope_with_log_volume_eV": 2.6, "least_direct_gap_slope_with_log_volume_eV": 2.56, "hydrostatic_bulk_modulus_GPa": 42.1}, "structure": {"cell": {"a": 6.715, "b": 11.627, "c": 6.762, "beta": 109.43}, "sites": [["Li", "2a", 0, 0, 0], ["Li", "2d", 0, 0.5, 0.5], ["Li", "4g", 0, 0.3318, 0], ["Zr", "4h", 0, 0.1668, 0.5], ["Se", "4i", 0.2365, 0, 0.7455], ["Se", "8j", 0.247, 0.1721, 0.2578]], "relaxed_in": "r²SCAN", "starting_structure": "a calculated one from the Alexandria database"}, "ground_state": {"method": "r²SCAN", "program": "dft", "energy_above_hull_meV_per_atom": 0, "band_gap_eV": 1.34, "magnetic_order": "none"}, "notes_on_the_results": {"notes": ["With 2% less and more volume (steps of 0.02 in ln V), and the shape and atoms relaxed, the pressure changes by +0.89 and −0.80 GPa, which is a bulk modulus of 42.1 GPa. Each 1% of volume changes a by 0.29%, b by 0.29% and c by 0.40%, and the angles too.", "The r²SCAN gap changes by −53 meV when squeezed and by +51 meV when stretched, so dE/d ln V is 2.60 eV and dE/dP is −61.6 meV per GPa.", "The least direct gap changes by −52 meV when squeezed and by +51 meV when stretched, so its dE/d ln V is 2.56 eV and its dE/dP is −60.9 meV per GPa."]}, "run_times": {"this_property": ["r²SCAN relaxation in a fixed cell, 7 runs (12 atoms, 180 k-points): from 6 s (1 step) to 12 s (6 steps) on 16 vCPUs (AMD EPYC), summing to 63 s.", "r²SCAN single point with band energies, 3 runs (12 atoms, bands at 56 k-points): from 9 s (36 k-points) to 11 s (32 k-points) on 4 vCPUs (AMD EPYC), summing to 31 s.", "Together these used 19 vCPU-minutes."]}}